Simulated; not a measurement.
{"material": "amorphous SiO₂/largely crystalline HfO₂ with an oxide layer of 50% Al and 50% Y", "family": "dipole layers between amorphous silica and largely crystalline hafnia", "design": {"dopant": "Y", "codopant": "Al", "share": 50}, "added_cations_1e14_per_cm2": {"Al": 3.63, "Y": 3.63}, "method": "Learned potentials made this structure. NEP89 quenched the two films, and PET-MAD relaxed them, and then, with every mass set to 25 u, melted the middle of the stack at 5000 K, held it at 3200 K for 4.5 ps, cooled it to 1400 K in 9 ps and then to 100 K, and relaxed it. r²SCAN at 500 eV (PAW, Γ point, dipole correction) then relaxed it for up to 12 steps, towards 0.12 eV/Å. Atoms tagged 0 stayed where the potentials put them, and those tagged 2 moved as one body. The undoped stacks' and crystalline oxides' values were calculated beforehand in the DFT code, with the same PAW files. A threshold shift is the vacuum step of a blank, which is the same stack with a layer of HfO₂, less this stack's.", "check_against_measurements": "This method missed its check: for six elements, differences between mean shifts were 0.32 V off, where 0.25 was allowed and predicting no change gives 0.44. That supports a large change's direction, and not its size. The other quantities are unchecked. Measured with Al alone, in other stacks: +40 mV for each 10¹⁴/cm² (Suarez-Segovia et al., IEEE Electron Device Letters), and +0.12 V for 0.56 nm of its oxide (Zheng et al., IEEE Transactions on Electron Devices, 2022). Measured with Y alone, in other stacks: −0.14 V for 0.1 nm of its oxide, and −0.22 V for 0.7 nm (Zheng et al., IEEE Transactions on Electron Devices, 2022).", "limits": "There is no silicon channel, gate metal or fixed charge, and the layer was put at the interface by hand. The potentials have no explicit long-range electrostatics. PET-MAD's energies favour large dipoles more than r²SCAN's do, so it probably exaggerates differences between layers. The slab's free faces can set its gap. The melt's height is fixed by an assumed volume for each oxide, which the added thickness mostly repeats.", "note": "This is one small glass. Its step scatters from glass to glass by 0.6 to 1.2 V, depending on the layer, so only the mean of many is a prediction. A state's shares are as the DFT code divides it among the atoms, and another division would give other shares.", "zero_of_the_shifts": "The blank only adds HfO₂ to HfO₂, which should shift nothing, yet its vacuum step lies 0.26 ± 0.05 V from that of the stack with no layer, for an unknown cause. So the zero of these shifts is unsure by about that much, and those from the blank were mostly more negative than the measured ones. This layer's mean shift is negative from the blank and positive from the stack with no layer, so the calculation doesn't show which way it moves a threshold.", "threshold_shift_of_all_cells_V": {"mean": -0.181, "standard_error": 0.07, "cells": 128, "mean_from_the_stack_with_no_layer": 0.084}, "r2SCAN": {"vacuum_step_hafnia_less_silica_eV": -0.971, "slab_gap_eV": 4.267, "highest_filled_state_shares": {"O": 0.95, "Si": 0.0, "Hf": 0.03, "Y": 0.0, "Al": 0.01}, "lowest_empty_state_shares": {"O": 0.53, "Si": 0.03, "Hf": 0.11, "Y": 0.26, "Al": 0.07}, "threshold_shift_V": -0.709, "largest_force_left_eV_per_angstrom": 0.064, "dopants": {"Al": {"effective_coordination_number": 4.31, "oxygen_bond_angstrom": 1.793, "share_of_its_oxygens_on_Si": 0.36, "share_of_its_oxygens_on_Hf": 0.5}, "Y": {"effective_coordination_number": 4.6, "oxygen_bond_angstrom": 2.252, "share_of_its_oxygens_on_Si": 0.46, "share_of_its_oxygens_on_Hf": 0.38}}, "Si_O_Si_bridges": 43, "oxygens_on_one_Si": 10, "O_O_bonds": 0}, "structure_from_the_learned_potentials": {"cell_angstrom": [10.5, 10.5, 29.0], "elements": "O O Si O O Si O Si Si O O O Si O O O O O O O O O O Si O O O O O Si Si O Si Si O O O O Si O O O O Si Si O Si Si Si O O Si Si O Si O O O Si O O O Si O Si O O Si O O O Si O O Hf O O O Hf O Hf O O O O O O Hf O O Hf O O O O O Hf O Hf O Hf O Hf O Hf Hf O Hf Hf Hf O Hf O O Hf O O Hf O Hf O Hf O O O O O O O O Hf Hf O Hf O O O O Hf O Hf O O O O Y Y O Y Al O O Al Al O O O Al Y O O O O O", "tags": "10111001000001111011110001100110010111100010001010000010110100100001101012122121121112211211112112221122221222212121212211221221111211122221121211111111111111111111", "positions_angstrom": [[7.874, 0.184, 13.37], [4.267, 9.809, 8.8], [2.319, 2.775, 10.629], [9.845, 2.431, 13.763], [0.918, 2.792, 11.509], [1.011, 0.326, 6.753], [6.202, 9.382, 6.879], [8.126, 0.263, 11.782], [4.406, 6.244, 7.221], [1.91, 1.123, 5.651], [3.037, 5.492, 7.612], [6.726, 3.792, 5.192], [10.164, 8.204, 6.64], [1.149, 6.834, 10.05], [9.669, 0.879, 11.734], [1.482, 6.762, 14.066], [8.729, 3.393, 11.522], [7.624, 4.59, 7.61], [2.144, 9.297, 10.401], [6.521, 6.2, 14.947], [3.536, 3.187, 11.606], [2.686, 1.291, 10.034], [8.337, 10.475, 7.87], [10.288, 6.881, 9.181], [7.386, 8.302, 8.918], [2.035, 3.827, 9.398], [8.114, 9.325, 11.129], [5.408, 3.419, 7.473], [9.9, 5.67, 8.175], [0.009, 7.367, 13.602], [5.444, 7.475, 15.041], [10.489, 1.35, 7.458], [3.357, 1.663, 6.178], [1.65, 7.951, 11.131], [8.288, 2.269, 6.538], [3.342, 5.123, 13.313], [2.901, 7.309, 11.904], [5.749, 4.049, 12.952], [7.768, 7.89, 10.441], [9.252, 4.658, 5.688], [2.946, 2.609, 7.459], [0.332, 9.541, 6.027], [3.24, 9.34, 18.16], [2.288, 4.052, 7.787], [7.985, 3.82, 6.22], [8.599, 2.178, 9.174], [7.715, 2.693, 10.41], [4.647, 9.438, 7.259], [2.78, 10.328, 9.338], [0.233, 6.815, 6.005], [1.908, 10.267, 7.977], [6.268, 4.406, 8.463], [8.918, 1.454, 7.776], [4.84, 5.424, 5.856], [4.162, 3.748, 13.046], [10.433, 8.205, 8.254], [0.48, 8.299, 12.236], [6.607, 3.781, 9.924], [7.622, 9.087, 7.533], [9.11, 6.988, 10.27], [4.16, 0.255, 6.406], [5.475, 5.844, 8.43], [9.988, 2.467, 12.162], [4.175, 7.852, 7.012], [10.364, 5.351, 6.643], [8.543, 8.26, 6.48], [1.026, 4.237, 6.786], [2.939, 6.644, 13.376], [6.804, 7.032, 11.377], [4.233, 2.712, 5.262], [7.119, 1.347, 11.091], [5.255, 3.833, 5.877], [0.42, 4.225, 20.045], [6.736, 0.708, 23.748], [7.027, 2.418, 19.644], [6.739, 4.208, 23.758], [1.485, 0.706, 23.748], [2.918, 0.796, 19.631], [2.781, 9.448, 23.379], [3.706, 0.92, 16.305], [7.13, 5.803, 19.715], [9.506, 2.456, 21.989], [5.673, 0.648, 20.1], [6.311, 8.846, 14.954], [10.09, 0.921, 16.183], [9.178, 7.708, 23.801], [6.784, 5.954, 21.796], [4.328, 4.216, 18.59], [3.244, 5.946, 18.195], [6.781, 9.458, 21.791], [1.719, 6.004, 19.68], [0.424, 0.666, 20.14], [2.97, 4.227, 20.076], [5.643, 7.74, 20.037], [6.785, 2.464, 21.794], [5.673, 4.213, 20.183], [9.732, 4.202, 18.252], [1.533, 5.952, 21.796], [2.783, 2.452, 23.382], [6.737, 7.709, 23.75], [7.015, 9.563, 19.699], [5.884, 5.634, 18.1], [8.033, 9.454, 23.375], [4.253, 9.45, 21.989], [0.119, 0.706, 22.275], [8.034, 2.454, 23.379], [8.34, 9.737, 18.039], [8.033, 5.955, 23.381], [2.782, 5.95, 23.384], [0.118, 7.705, 22.275], [3.926, 7.702, 23.806], [4.324, 0.72, 18.123], [3.931, 4.2, 23.808], [8.228, 4.138, 19.849], [5.367, 7.702, 22.278], [0.35, 7.709, 20.121], [4.256, 5.952, 21.996], [9.715, 0.704, 18.453], [1.485, 7.702, 23.751], [0.122, 4.205, 22.279], [4.903, 0.419, 13.669], [1.766, 9.421, 19.655], [9.178, 0.702, 23.8], [9.504, 9.456, 21.983], [0.498, 2.358, 18.228], [3.926, 0.697, 23.802], [1.536, 2.462, 21.795], [5.814, 9.606, 17.966], [5.553, 2.483, 18.225], [2.869, 7.688, 19.989], [4.319, 7.704, 18.476], [5.372, 4.204, 22.283], [8.228, 0.759, 19.951], [1.837, 2.519, 19.716], [8.307, 5.646, 17.789], [4.258, 2.455, 21.995], [1.531, 9.453, 21.792], [9.181, 4.203, 23.802], [5.367, 0.702, 22.276], [0.308, 6.063, 18.161], [9.537, 7.729, 18.232], [1.488, 4.205, 23.757], [5.142, 7.377, 16.612], [9.506, 5.955, 21.992], [10.123, 3.772, 16.312], [7.367, 5.555, 12.787], [1.456, 2.382, 16.127], [9.369, 6.287, 13.284], [8.558, 2.316, 15.702], [6.948, 6.337, 16.762], [7.917, 7.811, 16.779], [7.121, 0.543, 15.849], [7.138, 9.434, 16.67], [6.395, 10.487, 14.307], [2.961, 2.872, 17.902], [3.647, 2.847, 14.307], [1.845, 0.844, 14.438], [3.605, 1.098, 14.539], [10.45, 10.492, 14.097], [8.399, 2.407, 17.966], [4.142, 7.447, 14.138], [8.156, 7.644, 19.673], [0.335, 9.388, 18.183], [10.093, 8.502, 14.663]]}, "structure_after_r2SCAN": {"cell_angstrom": [10.5, 10.5, 29.0], "elements": "O O Si O O Si O Si Si O O O Si O O O O O O O O O O Si O O O O O Si Si O Si Si O O O O Si O O O O Si Si O Si Si Si O O Si Si O Si O O O Si O O O Si O Si O O Si O O O Si O O Hf O O O Hf O Hf O O O O O O Hf O O Hf O O O O O Hf O Hf O Hf O Hf O Hf Hf O Hf Hf Hf O Hf O O Hf O O Hf O Hf O Hf O O O O O O O O Hf Hf O Hf O O O O Hf O Hf O O O O Y Y O Y Al O O Al Al O O O Al Y O O O O O", "tags": "10111001000001111011110001100110010111100010001010000010110100100001101012122121121112211211112112221122221222212121212211221221111211122221121211111111111111111111", "positions_angstrom": [[8.097, 0.2, 13.298], [4.267, 9.809, 8.8], [2.433, 2.782, 10.572], [10.062, 2.301, 13.631], [1.065, 2.809, 11.472], [1.011, 0.326, 6.753], [6.202, 9.382, 6.879], [8.259, 0.264, 11.694], [4.406, 6.244, 7.221], [1.91, 1.123, 5.651], [3.037, 5.492, 7.612], [6.726, 3.792, 5.192], [10.164, 8.204, 6.64], [1.151, 6.818, 10.032], [9.784, 0.875, 11.514], [1.697, 6.468, 13.867], [8.838, 3.376, 11.48], [7.624, 4.59, 7.61], [2.146, 9.295, 10.39], [6.627, 6.135, 14.62], [3.723, 3.202, 11.439], [2.735, 1.286, 10.0], [8.337, 10.475, 7.87], [10.288, 6.881, 9.181], [7.386, 8.302, 8.918], [2.07, 3.845, 9.386], [8.199, 9.307, 11.092], [5.408, 3.419, 7.473], [9.9, 5.67, 8.175], [0.229, 7.187, 13.603], [5.59, 7.446, 14.745], [10.489, 1.35, 7.458], [3.357, 1.663, 6.178], [1.724, 7.913, 11.088], [8.288, 2.269, 6.538], [3.854, 5.148, 13.14], [3.024, 7.223, 11.718], [6.051, 3.797, 12.795], [7.78, 7.885, 10.431], [9.252, 4.658, 5.688], [2.946, 2.609, 7.459], [0.332, 9.541, 6.027], [3.452, 9.196, 17.851], [2.288, 4.052, 7.787], [7.985, 3.82, 6.22], [8.599, 2.178, 9.174], [7.743, 2.697, 10.422], [4.647, 9.438, 7.259], [2.789, 10.321, 9.329], [0.233, 6.815, 6.005], [1.908, 10.267, 7.977], [6.268, 4.406, 8.463], [8.918, 1.454, 7.776], [4.84, 5.424, 5.856], [4.437, 3.658, 12.872], [10.433, 8.205, 8.254], [0.635, 8.242, 12.289], [6.649, 3.799, 9.925], [7.622, 9.087, 7.533], [9.109, 6.955, 10.27], [4.16, 0.255, 6.406], [5.475, 5.844, 8.43], [10.128, 2.418, 12.046], [4.175, 7.852, 7.012], [10.364, 5.351, 6.643], [8.543, 8.26, 6.48], [1.026, 4.237, 6.786], [3.165, 6.562, 13.182], [6.827, 7.027, 11.376], [4.233, 2.712, 5.262], [7.186, 1.33, 11.082], [5.255, 3.833, 5.877], [0.637, 4.124, 19.701], [6.976, 0.585, 23.408], [7.216, 2.304, 19.312], [6.979, 4.084, 23.418], [1.724, 0.583, 23.409], [3.138, 0.721, 19.24], [3.02, 9.325, 23.04], [3.976, 0.789, 16.019], [7.331, 5.69, 19.379], [9.746, 2.333, 21.649], [5.903, 0.511, 19.758], [6.498, 8.787, 14.654], [10.232, 0.782, 15.922], [9.417, 7.585, 23.461], [7.024, 5.831, 21.456], [4.492, 4.11, 18.26], [3.407, 5.849, 17.876], [7.02, 9.334, 21.451], [1.904, 5.901, 19.342], [0.663, 0.548, 19.801], [3.197, 4.101, 19.771], [5.887, 7.596, 19.738], [7.025, 2.341, 21.454], [5.895, 4.098, 19.841], [9.894, 4.095, 17.933], [1.772, 5.829, 21.456], [3.022, 2.328, 23.042], [6.976, 7.586, 23.41], [7.27, 9.422, 19.387], [6.021, 5.576, 17.798], [8.272, 9.331, 23.035], [4.492, 9.327, 21.649], [0.358, 0.582, 21.935], [8.273, 2.331, 23.039], [8.553, 9.62, 17.695], [8.273, 5.832, 23.041], [3.021, 5.826, 23.044], [0.358, 7.582, 21.935], [4.166, 7.579, 23.466], [4.59, 0.53, 17.818], [4.17, 4.077, 23.468], [8.44, 4.031, 19.533], [5.607, 7.579, 21.938], [0.589, 7.599, 19.769], [4.495, 5.829, 21.656], [9.92, 0.591, 18.135], [1.724, 7.578, 23.411], [0.361, 4.082, 21.939], [5.082, 0.396, 13.375], [1.982, 9.305, 19.319], [9.417, 0.579, 23.46], [9.744, 9.333, 21.643], [0.647, 2.26, 17.904], [4.165, 0.574, 23.462], [1.775, 2.338, 21.455], [6.027, 9.416, 17.695], [5.694, 2.366, 17.929], [3.096, 7.566, 19.695], [4.528, 7.56, 18.203], [5.612, 4.081, 21.943], [8.445, 0.636, 19.632], [2.036, 2.424, 19.354], [8.42, 5.451, 17.393], [4.497, 2.331, 21.655], [1.771, 9.33, 21.452], [9.42, 4.08, 23.462], [5.606, 0.579, 21.936], [0.462, 5.95, 17.818], [9.757, 7.641, 17.806], [1.728, 4.081, 23.417], [5.319, 7.3, 16.309], [9.745, 5.832, 21.652], [10.254, 3.662, 15.989], [7.566, 5.459, 12.618], [1.57, 2.374, 15.785], [9.536, 6.183, 13.244], [8.681, 2.173, 15.423], [7.077, 6.236, 16.445], [8.074, 7.686, 16.447], [7.185, 0.47, 15.68], [7.314, 9.313, 16.384], [6.528, 10.46, 14.108], [3.049, 2.906, 17.499], [3.778, 2.786, 14.08], [2.026, 0.736, 14.19], [3.779, 1.02, 14.288], [10.677, 10.274, 13.973], [8.56, 2.292, 17.658], [4.23, 7.543, 13.93], [8.398, 7.507, 19.278], [0.547, 9.28, 17.852], [10.437, 8.28, 14.75]]}, "run_times": ["melt and quench of 2 cells with the learned potential PET-MAD, 64 runs (164 atoms): 1,967 to 5,320 s each on 4 vCPUs (AMD EPYC, Intel Xeon).", "r²SCAN relaxation, 128 runs (164 atoms): 101 to 835 s each on 16 vCPUs (AMD EPYC, Intel Xeon).", "HSE06 single point, 4 runs (164 atoms): 487 to 615 s each on 16 vCPUs (AMD EPYC)."]}